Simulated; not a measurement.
{"formula": "W3Te2Se4", "space_group": "P-6m2", "property": "point defect", "of": {"defect": "Se vacancy", "site": ["Se", "2g", 0, 0, 0.251]}, "method": {"name": "DD-RSH-CAM supercell at one k-point, with the atoms held where r²SCAN+rVV10 left them after a search in PBEsol, and corrected for its size", "program": "VASP 6.6.1, with our DFT code for the band gap and the permittivities, and pydefect 0.10.1 for the correction", "known_error": "Seven anion vacancies' levels were 0.2 eV from measured ones on average."}, "notes": ["The remaining notes are on the crystal's structure and ground state.", "Without spin–orbit coupling, a narrow gap in r²SCAN+rVV10 of a compound of Sb, Te, Hg or Tl can be too wide as well as too narrow.", "With spin–orbit coupling a gap in r²SCAN+rVV10 is usually too narrow, so it needn't be nearer the real one than the gap without."], "caution": "Some of these results are doubtful; see the notes after them.", "values": {"stable_charges": null, "transition_levels": null}, "structure": {"cell": {"a": 3.373, "c": 20.91}, "sites": [["W", "1a", 0, 0, 0], ["W", "2h", "1/3", "2/3", 0.3295], ["Te", "2h", "1/3", "2/3", 0.0893], ["Se", "2g", 0, 0, 0.251], ["Se", "2g", 0, 0, 0.4079]], "relaxed_in": "r²SCAN+rVV10", "starting_structure": "a calculated one from the Alexandria database"}, "ground_state": {"method": "r²SCAN+rVV10", "program": "our DFT code", "energy_above_hull_meV_per_atom": 50, "magnetic_order": "none"}, "notes_on_the_results": {"notes": ["Charges from +2 to −2 were calculated, in a supercell of 81 atoms whose images lie 10.1 Å apart. There, at one mean-value k-point, away from Γ, VASP relaxed ten defect structures with PBEsol, and then, with r²SCAN+rVV10, the best at each charge that the defect held. A relaxation stops, often at its first step in the second functional, once it is predicted to gain under 4 meV more in the first or 8 meV in the second, and that gain is counted. One that runs out of steps may have up to 50 meV left. The size correction (after Kumagai and Oba) uses a static permittivity of 6.0 to 16.1 by axis. Of two sites it is on the one that is lowest at a charge of +2, by 0.06 eV in PBEsol. Its other charges were started only there, and on another site its levels may differ.", "VASP then ran DD-RSH-CAM on three of the defect's structures and on the perfect cell, with the atoms held. Those are the states that were stable in r²SCAN or might become so, and the hybrid hasn't tested any other charge. The valence-band top is the perfect cell's highest level, moved by r²SCAN's step from its k-point to the true top, and the gap of 1.1 eV is DD-RSH-CAM's by our DFT code. These values leave out spin–orbit coupling, which narrows the ground state's gap by 0.24 eV. DD-RSH-CAM's share of exact exchange falls from 100% at short range to 8% at long range, which is the inverse of the crystal's electronic permittivity, and is half way between at 0.4 Å. Where a band edge is made of d levels whose shell isn't full, DD-RSH-CAM's gap can be far too wide: by 1 to 3 eV in the monoxides from MnO to NiO (Liu et al., 2020, J. Phys.: Condens. Matter 32, 015502). In our tests it is 0.7 eV too wide in TiO₂, whose shell is empty, and in LiCoO₂, whose cobalt has no moment, it is 6.5 eV where HSE06 gives 4.2.", "Its levels in DD-RSH-CAM aren't settled, since not every run finished soundly.", "Counting from the valence-band top, the study from r²SCAN+rVV10's energies, in HSE06's gap of 1.1 eV, has (0/−1) at 0.82 eV; (−1/−2) at 1.05 eV. That puts (0/−1) 0.27 eV and (−1/−2) 0.04 eV below HSE06's conduction-band bottom.", "These further numbers aren't settled. By DD-RSH-CAM's own states, at 0 and −1, (0/−1) lies 0.35 eV below the conduction-band bottom."]}, "run_times": {"this_property": ["Our DFT code, r²SCAN DFPT permittivity and Born charges with their ground state (9 atoms, 162 k-points, further k-points of its own for the field's response): 37 s on 16 vCPUs (AMD EPYC).", "Our DFT code, RPA@r²SCAN dielectric matrix at one q-point with its ground state (9 atoms, 9 k-points, 859 empty bands, 150 eV screening cutoff): 40 s on 16 vCPUs (AMD EPYC).", "Our DFT code, DD-RSH-CAM single point (9 atoms, 128 k-points): 1.7 min on 16 vCPUs (AMD EPYC).", "Our DFT code, DD-RSH-CAM's screened stand-in single point with band energies (9 atoms, 128 k-points, bands at 3 k-points): 1.9 min on 16 vCPUs (AMD EPYC).", "Our DFT code, r²SCAN single point, 2 runs (9 atoms): 12 s (98 k-points) and 16 s (242 k-points) on 4 vCPUs (AMD EPYC).", "Our DFT code, r²SCAN single point with band energies, 2 runs (9 atoms, 98 k-points): 12 s (bands at 6 k-points) and 16 s (bands at 39 k-points) on 4 vCPUs (AMD EPYC).", "Our DFT code, HSE06 single point with band energies (9 atoms, 128 k-points, bands at 3 k-points): 1.8 min on 16 vCPUs (AMD EPYC).", "Our DFT code, r²SCAN single point with band energies (9 atoms, 162 k-points, bands at 4 k-points): 12 s on 4 vCPUs (AMD EPYC).", "Our DFT code, r²SCAN DFPT Γ-point phonons, permittivity and Born charges with their ground state (9 atoms, 242 k-points, further k-points of its own for the field's response): 75 s on 16 vCPUs (AMD EPYC).", "pydefect, finite-size charge corrections, 11 runs: 2 to 4 s each on 4 vCPUs (AMD EPYC), summing to 33 s.", "Its runs, timed or not, include those on the perfect crystal, and the semilocal search for the defect's structures."]}}